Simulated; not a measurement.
{"formula": "CH3NH3AsO2·H2O", "space_group": "P2_1", "property": "orbital make-up of the electronic states", "method": {"name": "r²SCAN+rVV10, with Löwdin's projections of the states", "program": "our DFT code", "known_error": "In our tests on 61 crystals, our DFT code and VASP agreed within 0.05 eV on a centre and 1 point on a share nine times in ten, but another choice of orbitals often changes a share by 10 to 60% of itself, and typically moves a centre by 0.1 eV, or by 0.3 for an early metal's d and 0.7 for a metal's p."}, "notes": ["Our DFT code projects the states on free atoms' orbitals, made orthogonal by Löwdin's method, and our own script averages over energy, so counts and shares are approximate.", "A shell's centre is the mean energy of the middle 80% of its filled states, over all its element's atoms, and its marks are the means around their 10% and 90% points. Its count includes its share of the bonds, so a formally empty shell has one too.", "What a shell has below the lowest energy that is counted, as in the 2s bands of N, O and F, is left out, so its count can be short.", "Energies are from the valence-band top, and states are counted down to −12 eV, or −17 for As 4s. A shell may have gaps between its marks, so its centre is a mean and needn't be a level. Weight in a distant band can pull a mark far out, and the centre too.", "The shares of the highest filled and the lowest empty state are means over any states that are degenerate with them. Those within 0.3 eV can differ, since a flatter band nearby can outweigh that state.", "The rest of the states lies in shells that aren't named, such as most elements' outer s, or in no orbital, as between the atoms.", "The remaining notes are on the crystal's structure and ground state.", "The gap in r²SCAN+rVV10 is typically 20 to 30% too narrow, by our tests."], "values": {"filled_shells": {"C 2p": {"electrons_per_atom": 3.1, "centre_eV": -5.24, "lower_mark_eV": -7.9, "upper_mark_eV": -3.9}, "H 1s": {"electrons_per_atom": 0.5, "centre_eV": -6.17, "lower_mark_eV": -8.5, "upper_mark_eV": -4.0}, "As 4s": {"electrons_per_atom": 1.3, "centre_eV": -6.99, "lower_mark_eV": -10.6, "upper_mark_eV": -0.6}, "As 4p": {"electrons_per_atom": 1.8, "centre_eV": -3.63, "lower_mark_eV": -6.8, "upper_mark_eV": -0.6}, "O 2p": {"electrons_per_atom": 5.0, "centre_eV": -3.28, "lower_mark_eV": -7.7, "upper_mark_eV": -1.1}, "N 2p": {"electrons_per_atom": 3.8, "centre_eV": -7.31, "lower_mark_eV": -8.5, "upper_mark_eV": -3.5}}, "shares_within_0.3_eV_of_the_valence_band_top_percent": {"O 2p": 57, "As 4p": 22, "As 4s": 16, "N 2p": 1, "H 1s": 1, "the rest": 3}, "shares_within_0.3_eV_of_the_conduction_band_bottom_percent": {"As 4p": 58, "O 2p": 13, "H 1s": 5, "As 4s": 2, "C 2p": 1, "N 2p": 1, "the rest": 20}, "shares_of_the_highest_filled_state_percent": {"O 2p": 58, "As 4p": 21, "As 4s": 17, "N 2p": 1, "H 1s": 1, "the rest": 3}, "shares_of_the_lowest_empty_state_percent": {"As 4p": 54, "O 2p": 13, "H 1s": 8, "As 4s": 3, "C 2p": 2, "N 2p": 1, "the rest": 21}}, "structure": {"cell": {"a": 5.411, "b": 4.652, "c": 10.226, "beta": 94.47}, "sites": [["C", "2a", 0.0411, 0, 0.1603], ["H", "2a", 0.1102, 1.0002, 0.3623], ["H", "2a", 0.1212, 0.4986, 0.9097], ["H", "2a", 0.149, 0.1939, 0.1462], ["H", "2a", 0.1491, 0.6806, 0.6899], ["H", "2a", 0.1453, 0.3096, 0.6904], ["H", "2a", 0.1549, 0.8116, 0.145], ["H", "2a", 0.4206, 0.0025, 0.85], ["H", "2a", 0.4989, 0.8283, 0.9804], ["As", "2a", 0.4371, 0.4883, 0.395], ["O", "2a", 0.3004, 0.9944, 0.6877], ["O", "2a", 0.4349, 0.1094, 0.4431], ["O", "2a", 0.4859, 0.5156, 0.0635], ["N", "2a", 0.0415, 0.4964, 0.7048]], "relaxed_in": "r²SCAN+rVV10", "starting_structure": "a measured one from the Crystallography Open Database"}, "ground_state": {"method": "r²SCAN+rVV10", "program": "our DFT code", "energy_above_hull_meV_per_atom": 66, "magnetic_order": "none"}, "run_times": {"this_property": ["Our DFT code, r²SCAN+rVV10 single point with density of states (28 atoms, 90 k-points, 792-point k-mesh for the density of states): 54 s on 16 vCPUs (AMD EPYC)."]}}